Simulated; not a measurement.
{"step": "SiBr(CH3)3* → Si(CH3)3* + Br*", "face": "Mo(110)", "about": "Part of a network of reactions for the thermal atomic layer deposition of Mo on itself. The slab was cut from the crystal at rev-vdW-DF2's lattice (a = 3.149 Å), and is 6.7 Å thick, with its lowest 50% of atoms held. In rev-vdW-DF2's tests of this slab with Cl, CO and an adatom, a finer k-mesh than the energies' moved an energy of adsorption by up to 0.03 eV (1.5%), a wider cell (where the site was the same) by 0.02 eV (0.8%), and more held layers by 0.02 eV (0.9%), where the percentages are of those energies' mean size. ", "method": "Plane-wave PAW DFT in our DFT code. rev-vdW-DF2 made the structures and vibrations, from starts that learned potentials proposed, and r²SCAN+rVV10, optB88-vdW and RPBE are single points on those structures. optB88-vdW is close kin to rev-vdW-DF2, so their agreement shows little, and RPBE has no dispersion, so it binds large fragments too weakly. A star marks what is adsorbed. Each fragment is alone in its cell on a clean face, where a film that grows is crowded and rough. Energies are electronic, with no zero-point energy unless they say so. The slab is Mo64, with its lowest 32 atoms held, in a cell of 1.12 nm² by 25 Å, with a dipole correction. Its k-mesh is 2×2 shifted for structures and 3×3 for energies, which are extrapolated from a Gaussian smearing of 0.2 eV. Each energy had a search for lower electronic states. rev-vdW-DF2's also tested for a magnet, and the other methods have spin only where it found one. Wavenumbers are with the slab held still, so by the reduced mass the stretch of a bond to one of its atoms is too low, by up to about half where that atom is much the lighter. Reactants and products are each at their lowest found, and apart, from runs that aren't among those timed here. For a metal complex that any cycle doses, a whole silane, H2, O2, O3 and N2O, that is only among the forms in which it lands from the gas. Free molecules and solids were relaxed in rev-vdW-DF2 too, in cells and meshes of their own, and each method has one cutoff for them and the slab. Atoms count as bonded within 1.22 times the sum of their covalent radii plus 0.1 Å, and hollows of different stacking aren't told apart.", "search": "The learned potential PET-MAD began 18 scans and 40 guesses with the bonds half made, and refined the lowest, which it also tried at 24 other places. Another learned potential climbed from 32 copies of the lowest tops. DFT tried 4 of the lowest paths, and a lower one may exist. Moves between sites and conformers are taken to be faster than the step. One calculator jumped between all these structures, which is the likely cause of any warning on its trajectory's energy.", "known_errors": ["Against 15 barriers of small molecules on Ru, Rh, Ir and NiAl, derived from measurements (three are those of functionals that match molecular beams, one of them RPBE), the mean absolute error was 0.41 eV (46% of the mean size) in rev-vdW-DF2, 0.50 (55%) in r²SCAN+rVV10, 0.35 (39%) in optB88-vdW and 0.16 (18%) in RPBE. On average rev-vdW-DF2 put the 7 from the gas 0.56 eV (77%) too low, the 5 splittings on the surface 0.29 eV (31%) too low and the 3 recombinations 0.28 eV (22%) too high. In rev-vdW-DF2, 29 differences between them of over 0.2 eV (0.87 on average) were 58% off, and 86% had the right sign. So rev-vdW-DF2 missed our pass mark (0.2 eV and 25%, with differences under 50% off and 85% right in sign). RPBE met it. Trends between faces are barely tested. No measured case had a halogen, a precursor or a large ligand, or was on Mo or a silicide.", "A random 162 steps were searched again on PET-MAD alone, about three times as hard and from another seed. In rev-vdW-DF2 its top was over 0.1 eV lower (about 14% of a typical barrier) in 24, and that much higher in 11. Only 10 of the lower ones were converged saddles that lead to the products, and those were at most 0.5 eV lower.", "As a test of the program alone, VASP made r²SCAN+rVV10 single points on the same structures for 1099 steps of smaller fragments without spin. Its barriers differed from our DFT code's by a mean 0.004 eV (0.6% of their mean size), and by at most 0.03."], "outcome": "The top is a saddle that was converged on DFT's forces, with a negative curvature along its mode. DFT relaxations from its two sides gave the structures before and after it. Those could stop at 0.05 eV/Å, so either may be a shelf and no true minimum.", "top_above_the_reactants_eV": {"rev-vdW-DF2": 0.26, "r²SCAN+rVV10": 0.27, "optB88-vdW": 0.29, "RPBE": 0.42, "range": "0.16 eV, 52% of their mean size (0.03 eV without RPBE)"}, "top_above_the_free_molecule_eV": {"rev-vdW-DF2": -0.57, "r²SCAN+rVV10": -0.67, "optB88-vdW": -0.59, "RPBE": 0.57, "range": "1.24 eV, 207% of their mean size (0.10 eV without RPBE)", "signs": "differ, but only by RPBE's"}, "reaction_energy_eV": {"rev-vdW-DF2": -1.74, "r²SCAN+rVV10": -1.93, "optB88-vdW": -1.6, "RPBE": -1.23, "range": "0.70 eV, 43% of their mean size (0.33 eV without RPBE)", "signs": "agree"}, "rates": {"about": "By transition-state theory, at kT/h over the highest in free energy of the top and the two sides, with no tunnelling, diffusion or count of equivalent paths. Where two fragments meet, a constant is per site, and is to be multiplied by both coverages. The adsorbate's atoms vibrate harmonically on a rigid slab, with imaginary modes and those under 50 cm⁻¹ raised to that, which understates the entropy of what is loosely bound.", "°C": [200, 300, 400], "forward": {"rev-vdW-DF2_zero_point_change_to_the_top_eV": -0.02, "rev-vdW-DF2_prefactor_over_the_top_at_300_°C_per_s": "1.6e+12", "log10_rate_constant_per_s": {"rev-vdW-DF2": [9.6, 10.1, 10.4], "r²SCAN+rVV10": [9.5, 10.0, 10.3], "optB88-vdW": [9.3, 9.8, 10.2], "RPBE": [7.9, 8.7, 9.2], "range": [1.7, 1.4, 1.2], "range_without_RPBE": [0.3, 0.3, 0.2]}}, "backward": {"rev-vdW-DF2_zero_point_change_to_the_top_eV": 0.02, "rev-vdW-DF2_prefactor_over_the_top_at_300_°C_per_s": "5.5e+13", "log10_rate_constant_per_s": {"rev-vdW-DF2": [-7.9, -4.1, -1.4], "r²SCAN+rVV10": [-10.0, -5.8, -2.9], "optB88-vdW": [-6.6, -3.0, -0.5], "RPBE": [-4.1, -0.9, 1.3], "range": [5.9, 4.9, 4.2], "range_without_RPBE": [3.4, 2.8, 2.4]}}, "from_the_gas": {"about": "Of an ideal gas that is trapped at every collision, and then either leaves or takes this step, on 15 sites a nm².", "collisions_per_site_and_s_at_10_Pa": [6500.0, 5900.0, 5500.0], "log10_chance_per_collision": {"rev-vdW-DF2": [0.0, 0.0, -0.2], "r²SCAN+rVV10": [0.0, 0.0, 0.0], "optB88-vdW": [0.0, 0.0, -0.1], "RPBE": [-10.3, -9.1, -8.2], "range": [10.3, 9.1, 8.2], "range_without_RPBE": [0.0, 0.0, 0.2]}}}, "in_rev-vdW-DF2": {"apart": {"SiBr(CH3)3*": "Br to 2 Mo", "Br*": "Br to 3 Mo", "Si(CH3)3*": "C to 1 Mo (×2); H to 1 Mo (×2); Si to 3 Mo"}, "along_the_path": {"before": {"eV_against_the_top_on_the_structures_mesh": -0.2, "parting_Si5–Br14_Å": 2.4, "bonded": "Br to 2 Mo"}, "top": {"eV_against_the_top_on_the_structures_mesh": 0.0, "parting_Si5–Br14_Å": 2.63, "bonded": "Br to 3 Mo"}, "after": {"eV_against_the_top_on_the_structures_mesh": -1.99, "parting_Si5–Br14_Å": 4.49, "bonded": "Si to 3 Mo; C to 1 Mo (×2); H to 1 Mo (×2); Br to 3 Mo"}}, "at_the_top": {"bonds_to_the_slab_Å": {"Br14–Mo(s)": [2.7, 2.77, 2.77]}, "own_bonds_Å": {"C1–Si5": 1.88, "Si5–C6": 1.87, "Si5–C10": 1.87, "Si5–Br14": 2.63}, "bader_charge_e": -0.19, "bader_charges_e": {"C1": -0.71, "Si5": 2.42, "C6": -0.75, "C10": -0.76, "Br14": -0.57}, "work_function_eV": {"clean": 4.84, "with_it": 3.68}, "d_band_centre_of_the_bonded_atoms_when_clean_eV": -0.21, "largest_move_of_a_slab_atom_Å": 0.11, "wavenumbers_cm-1": "92i 27 34 51 79 88 120 123 170 175 185 189 195 224 249 592 666 674 675 728 742 802 826 848 1222 1228 1241 1373 1379 1383 1385 1405 1411 2889 2897 2932 2955 2965 3005 3007 3009 3032", "structure_Å": "C1 0.00 0.00 5.16; H2 -0.54 0.39 6.04; H3 1.02 0.41 5.19; H4 0.06 -1.09 5.25; Si5 -0.93 0.53 3.61; C6 -2.60 -0.30 3.58; H7 -2.53 -1.36 3.33; H8 -3.29 0.18 2.86; H9 -3.05 -0.21 4.59; C10 -0.93 2.39 3.51; H11 -1.68 2.77 2.79; H12 -1.19 2.79 4.51; H13 0.05 2.80 3.23; Br14 0.86 -0.74 2.17; Mo(s) 0.53 -2.44 0.02; Mo(s) -0.49 0.22 0.04; Mo(s) 2.36 0.15 0.01"}}, "notes": ["SiBr(CH3)3* is taken as it lands from the gas, with no full bond from its Si to the slab. A form with one may be much lower, and may be the one in which it lands on another face.", "In RPBE the reactant lies above the free molecule at this structure, so that method's rates here mean little."], "run_times": ["a search for a fragment's poses with the learned potential PET-MAD (78 atoms): 504 s on 16 vCPUs (Intel Xeon).", "a search for a step's saddles with the learned potential PET-MAD (78 atoms): 828 s on 16 vCPUs (AMD EPYC).", "rev-vdW-DF2 search for a saddle and its ends in our DFT code, with the learned potential PET-MAD choosing the steps, 2 runs (78 atoms): 1,740 to 2,564 s each on 16 vCPUs (Intel Xeon).", "rev-vdW-DF2 relaxation of a slab in our DFT code (64 atoms): 29 s on 16 vCPUs (AMD EPYC).", "rev-vdW-DF2 single point on a slab in our DFT code, with a search for lower electronic states, 3 runs (64 to 78 atoms): 20 to 638 s each on 16 vCPUs (AMD EPYC, Intel Xeon).", "r²SCAN+rVV10 single point on a slab in our DFT code, with a search for lower electronic states, 2 runs (64 to 78 atoms): 159 to 166 s each on 16 vCPUs (AMD EPYC).", "optB88-vdW single point on a slab in our DFT code, with a search for lower electronic states, 2 runs (64 to 78 atoms): 41 to 120 s each on 16 vCPUs (AMD EPYC, Intel Xeon).", "RPBE single point on a slab in our DFT code, with a search for lower electronic states, 2 runs (64 to 78 atoms): 45 s each on 16 vCPUs (AMD EPYC).", "searches for saddles and their ends with a learned potential, and not DFT (78 atoms): 16 s on one shared H100.", "rev-vdW-DF2 force constants of an adsorbate by finite differences in our DFT code, 3 runs (78 atoms): 847 to 2,015 s each on 16 vCPUs (Intel Xeon)."]}